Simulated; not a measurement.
{"formula": "CsLiSO4", "space_group": "Pnma", "property": "relaxed structure and ground state", "method": {"name": "revPBE+D3", "program": "dft", "in_general": "The crystal is relaxed with density functional theory in a plane-wave PAW code, using revPBE+D3, with spin. That is revPBE, a GGA functional, with the D3(BJ) correction for dispersion forces. DFT starts from a learned potential's guess (PET-MAD or PET-OMat) where that lies near the starting structure, and from the starting structure too where the guess goes far. A few collinear magnetic orders are tried wherever a moment survives, and the relaxation keeps the starting symmetry unless such an order lowers it. All this is at 0 K, for perfectly ordered crystals, without zero-point energy, spin–orbit coupling or a Hubbard U."}, "structure": {"cell": {"a": 8.794, "b": 5.502, "c": 9.667}, "sites": [["Cs", "4c", 0.0026, 0.25, 0.2137], ["Li", "4c", 0.3232, 0.25, 0.9183], ["S", "4c", 0.2097, 0.25, 0.5803], ["O", "4c", 0.0406, 0.25, 0.5782], ["O", "4c", 0.2654, 0.25, 0.7262], ["O", "8d", 0.2306, 0.5284, 0.0077]], "relaxed_in": "revPBE+D3", "starting_structure": "a measured one from the Crystallography Open Database", "before_relaxation": {"space_group": "Pnma", "cell": {"a": 8.82, "b": 5.456, "c": 9.456}, "sites": [["Cs", "4c", 0.0015, 0.25, 0.2157], ["Li", "4c", 0.331, 0.25, 0.916], ["S", "4c", 0.204, 0.25, 0.5831], ["O", "4c", 0.0412, 0.25, 0.594], ["O", "4c", 0.2632, 0.25, 0.726], ["O", "8d", 0.2391, 0.5325, 0.0101]]}}, "values": {"volume_Å3_per_atom": 16.7, "density_g_per_cm3": 3.35, "formation_energy_eV_per_atom": -1.9, "band_gap_eV": 5.52, "least_direct_gap_eV": 5.52, "magnetic_order": "none"}, "measured": ["Measured at an unlisted temperature: a = 8.820 Å, b = 5.456 Å and c = 9.456 Å (Doklady Akademii Nauk SSSR 247, 1384, 1979; COD 1530212). The relaxed volume is 2.8% larger. In the measured cell, the relaxed fractional coordinates put every atom within 0.15 Å of its measured place."], "notes_on_the_results": {"notes": ["Relaxed CsLiSO₄: space group Pnma, 28 atoms in the primitive cell, 16.70 Å³ per atom, 3.35 g/cm³", "Neighbours: Cs has 11 O at 3.20 to 3.67 Å [4 more O at 3.88 to 3.91 Å]. Li has 4 O (1 at 1.91, 1 at 1.93 and 2 at 1.94 Å) [LiO₄ tetrahedron, angles 104 to 114°]. S has 4 O (2 at 1.49 and 2 at 1.50 Å). O1 has 1 S at 1.49 Å, 1 Li at 1.91 Å and 3 Cs (2 at 3.43 and 1 at 3.54 Å). O2 has 1 S at 1.49 Å, 1 Li at 1.93 Å and 4 Cs (2 at 3.43 and 2 at 3.67 Å). O3 has 1 S at 1.50 Å, 1 Li at 1.94 Å and 2 Cs at 3.20 and 3.21 Å. The shortest Cs–Li distance is 3.72 Å and Cs–S 3.84 Å.", "DFT ends in this structure both from the starting structure and from a learned potential's guess.", "Formation energy: −1.900 eV per atom, from bcc Cs (space group Im-3m), bcc Li (space group Im-3m), orthorhombic S₈ (space group Fddd) and O₂ molecules.", "Magnetism: no moments survive from a start with parallel spins.", "Band gap (revPBE+D3): 5.52 eV, direct, at Γ."]}, "run_times": {"this_calculation": ["The learned potential PET-MAD, first guess at the structure, which DFT may not use (28 atoms): 19 s on 4 vCPUs (Intel Xeon).", "revPBE+D3 single point, 3 runs (28 atoms): from 11 s (90 k-points) to 43 s (24 k-points, spin-polarised) on 4 vCPUs, summing to 97 s.", "revPBE+D3 relaxation, 2 runs (28 atoms): 45 s (24 k-points, 7 steps) and 47 s (16 k-points, 8 steps) on 4 vCPUs (AMD EPYC).", "revPBE+D3 single point with band energies (28 atoms, 24 k-points, bands at 35 k-points): 9 s on 16 vCPUs (Intel Xeon).", "revPBE+D3 single point with band energies (28 atoms, 24 k-points, bands at 4 k-points): 17 s on 4 vCPUs (Intel Xeon).", "s-dftd3, D3 dispersion energies at several volumes (28 atoms): 1 s on 4 vCPUs (AMD EPYC).", "Together these used 17 vCPU-minutes."]}}